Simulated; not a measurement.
{"formula": "Ni3Cu", "space_group": "Cmmm", "property": "orbital make-up of the electronic states", "method": {"name": "r²SCAN, with Löwdin's projections of the states", "program": "our DFT code", "known_error": "In our tests on 61 crystals, our DFT code and VASP agreed within 0.05 eV on a centre and 1 point on a share nine times in ten, but another choice of orbitals often changes a share by 10 to 60% of itself, and typically moves a centre by 0.1 eV, or by 0.3 for an early metal's d and 0.7 for a metal's p."}, "notes": ["Our DFT code projects the states on free atoms' orbitals, made orthogonal by Löwdin's method, and our own script averages over energy, so counts and shares are approximate.", "A shell's centre is the mean energy of the middle 80% of its filled states, over all its element's atoms, and its marks are the means around their 10% and 90% points. Its count includes its share of the bonds, so a formally empty shell has one too.", "Energies are from the Fermi level, and states are counted down to −12 eV. A shell may have gaps between its marks, so its centre is a mean and needn't be a level. Weight in a distant band can pull a mark far out, and the centre too.", "Densities of states are of both spins, and are converged to about 5%, except beside narrow peaks and in dips. Those at the Fermi level are averaged over about 0.1 eV, so beside a steep edge they take in its tail.", "The rest of the states lies in shells that aren't named, such as most elements' outer s, or in no orbital, as between the atoms. Most metals' empty p shells aren't projected on, so their neighbours' counts and shares take in part of that weight.", "The remaining notes are on the crystal's structure and ground state.", "r²SCAN can give a metal moments that are too large, or that the real one lacks, and can choose the wrong order."], "caution": "The crystal's structure or ground state is in some doubt; see the notes after the results.", "structure": {"cell": {"a": 4.96, "b": 7.008, "c": 2.463}, "sites": [["Ni", "2a", 0, 0, 0], ["Ni", "4f", 0.25, 0.25, 0.5], ["Cu", "2b", 0.5, 0, 0]], "relaxed_in": "r²SCAN", "starting_structure": "a calculated one from the Alexandria database"}, "values": {"filled_shells": {"Ni 3d": {"electrons_per_atom": 8.8, "centre_eV": -2.05, "lower_mark_eV": -4.1, "upper_mark_eV": -0.6}, "Cu 3d": {"electrons_per_atom": 9.7, "centre_eV": -3.07, "lower_mark_eV": -4.6, "upper_mark_eV": -1.3}}, "states_at_the_fermi_level_per_eV_per_atom": 0.98, "mean_states_per_eV_per_atom_in_ranges_from_the_fermi_level": {"−1.5 to 0 eV": 1.97, "−0.3 to 0 eV": 1.13, "0 to 0.3 eV": 0.9, "0 to 1.5 eV": 0.54}, "shares_at_the_fermi_level_percent": {"Ni 3d": 82, "Cu 3d": 7, "the rest": 11}, "states_at_the_fermi_level_per_eV_per_atom_of_its_element": {"Ni 3d": 1.07, "Cu 3d": 0.29}}, "ground_state": {"method": "r²SCAN", "program": "our DFT code", "energy_above_hull_meV_per_atom": 45, "magnetic_order": "ferromagnetic"}, "notes_on_the_results": {"notes": ["Within 1.5 eV of the Fermi level the density of states, per eV and atom and averaged over about 0.1 eV, is highest (3.09) at −0.90 eV. Within 1.5 eV of the Fermi level it is lowest (0.28) at the upper end of that range.", "The remaining notes are on the crystal's structure and ground state.", "Another structure of this formula, one from Alexandria in space group R-3m, lies 19 meV per atom below the crystal."]}, "run_times": {"this_property": ["Our DFT code, r²SCAN single point with density of states (4 atoms, 1,134 k-points, 6,656-point k-mesh for the density of states, spin-polarised): 29 s on 16 vCPUs (AMD EPYC)."]}}